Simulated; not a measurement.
{"film": "amorphous In–Si oxide (In:Si = 5:1)", "defect": "an oxygen vacancy", "series": "Oxygen vacancies in amorphous In–Si oxide (In:Si = 5:1), from site to site", "method": "Plane-wave PAW DFT in our DFT code, at the one k-point (¼, ¼, ¼) and at the film's own fixed lattice. r²SCAN found the structures, with the middle of a smooth cutoff at 330 eV in the searches and then at 540 eV. HSE06, DD-PBE0 and HISS are single points at those structures, at 510 eV. DD-PBE0 has 1/ε∞ = 0.274 of exact exchange, by the film's calculated ε∞, and HISS is a double range-separated hybrid. An even number of electrons was relaxed without spin, and then tested for a lower magnetic state in r²SCAN, but in the hybrids only at saddles with a narrow gap. \"HSE06, relaxed\" is no single point, but has each structure converged again in HSE06. At each charge DFT relaxed starting structures about the site, and for a full shell that stayed there a learned potential proposed more. The lowest form at the site was taken, which needn't be the lowest in the cell. Where hops were searched, it then settled, step by step, into any lower minimum that it reaches with its electrons kept, either over less than 0.2 eV or, if that minimum is no hop away, by a way no higher than its lowest hop. Values are for the settled form unless they say otherwise. A vacancy lies at that O site of the perfect film which is left over when all O are matched to those by the least movement, so it can move while trapped electrons stay on some of the same metals. An ionised one often settles at another site, and its main level then includes that move. Annealing, which wasn't done, would let an ionised one find lower sites and the glass close up further about it, and so raise its levels. Where no other start held two electrons, some moved metals or an O by 1 to 3 Å to make room for them, and how fast such a form arises is unknown. A formation energy has the Fermi level at the conduction edge, counts O from ½O₂ and H from ½H₂ at rest, and has Kumagai and Oba's correction for a charge's images. A level (q/q′) is the Fermi level at which those charges tie. Levels are counted from the same method's conduction edge in the perfect cell, with its atoms at rest, so a negative one is in the gap and a positive one in the band. That edge is at Γ, from a 2×2×2 mesh. Electrons that spread over more than a quarter of the atoms are the band's, and give no value. Atoms' shares and charges, lengths and harmonic wavenumbers are r²SCAN's. A free energy adds the ideal gas and three modes for each atom that comes or goes, and no other change in the film's vibrations or edges. To see whether the glass itself had relaxed, each full shell's form was undone, with any missing O put back in the best of up to 25 holes. A form one hop away wasn't, and may include such a gain. It's the end of one of the lowest few hops, and others may end lower. A metal counts as bonded to O and to H within 2.65 and 2.45 Å for In and 2.15 and 1.95 Å for Si. A bond to O is broken or made if it passes that by 0.15 Å on both sides. Coordinates are in Å from the O, the vacant site, the H or the middle of two H.", "film's_making": "The film is modelled by 6 cubic and periodic cells of 155 atoms, with no surface and no hydrogen of their own. They're fully oxidised (In at +3, Si at +4), so no cation dopes them, and they have no carriers. A learned potential cooled each from a melt, at 30 K/ps from 1,900 to 700 K, at no pressure. Its cations began mixed at random, and cells so small can't show whether they would separate. r²SCAN relaxed the cells to zero pressure, though a cube keeps a shear stress, mostly of 1 to 2 GPa, and aged them: it put a vacancy (neutral, and +2) or a proton at each O, or a hydride beside each metal atom, relaxed, undid that and relaxed again, and kept forms that were over 0.04 eV lower with no O–O or metal–metal bond. A wider search can still find lower ones. A sputtered or ALD film isn't made so, and its structure may differ.", "known_errors": "A random sample of defects was repeated, across some tens of amorphous oxides of In or Sn with various other cations. At the same structures, 34 r²SCAN levels differed in VASP by 0.03 eV, and 70 formation energies by 0.05 (root mean squares; 2 and 4% of the gap). From each method's conduction edge, 136 levels lay on average 0.53 eV higher in r²SCAN than in the RPA with G₀W₀'s edge, and 0.38 higher in HSE06 (20 and 14% of G₀W₀'s gap). DD-PBE0's and HISS's differed from the RPA's by 2 and 4% of it (root mean squares), though their gaps are 19 and 23% wider. None of those was a one-electron level, or that of a hydroxyl's own search. The following tests are of the same methods in amorphous In–Ga–Zn oxides, and not in this film. At 34 sites r²SCAN's search was repeated with twice the effort and another seed. Of their 60 forms, 49 kept their energy within 0.05 eV. Seven came out lower, by up to 0.4 eV (about 30% of r²SCAN's gap), and four higher, by up to 0.75. Forms in five compositions were relaxed again in cells eight times as large, in r²SCAN at the lower cutoff and with no new search. Some bare vacancies then gave their electrons to the band, and fell by 0.4 to 1.5 eV (30% of r²SCAN's gap or more), so the small cell can hold forms that a film wouldn't. They were all three neutral ones whose filled level lay within 0.3 eV of the conduction edge, three of 13 from there to 0.7, and seven of nine at +1 within 0.6, but none of 13 deeper forms. With electrons kept at the defect, 39 levels moved by 0.05 eV (root mean square; 4% of that gap), and 81 formation energies by 0.06, but 20 others, in which more than five atoms move over 0.5 Å, by 0.18 (15%). Where the ionised vacancy barely stays at its site, how far it settles depends on the search. ", "lab_check": "Nothing that this method gives for defects in this film has been checked against measurements. Against six measured amorphous oxides with Sn or Mg, HSE06's gaps were on average 31% too narrow, and HISS's and DD-PBE0's 12 and 15% off (root mean squares). What follows is of the same method in oxides of In, Ga and Zn alone. We found no measured thermodynamic level or formation energy of this defect in an amorphous film, so those and their trends with composition are unchecked. In crystalline ZnO, each method makes the vacancy deep, with no stable +1 charge, as is observed. Its filled level's depth there was 32% (1.0 eV) less than its absorption peak's energy in HSE06, which misses our bar of 0.8 eV, and 9 to 11% less in DD-PBE0 and HISS. With no bar set, 53 neutral vacancies' filled levels in amorphous InGaZnO₄ were compared with the mean optical depths of states in two sorts of transistor, which were put down to vacancies only by comparison with DFT. On average HSE06's were 17 and 31% too shallow, DD-PBE0's 36 and 13% too deep, and HISS's within 15%. HSE06's gap of amorphous InGaZnO₄ is 21% under measured ones, and DD-PBE0's and HISS's are 8 to 9% over.", "cell": {"atoms": "In50 Si10 O95", "side_Å": 12.71, "film's_density_g/cm³": 6.14}, "site": "cell 2, site 145 (In2Si), an O that was chosen at random, apart from its cell's others", "that_O_in_the_perfect_film": {"its_metals_(and_how_many_O_each_has)": "Si at 1.62 Å (4 O), In at 2.14 Å (7 O), In at 2.22 Å (5 O)", "Bader_charge_e": -1.53, "electron's_potential_energy_over_the_mean_at_O_eV": 0.17, "atoms_within_3.5_Å_xyz": "O 0.00 0.00 0.00; Si -1.37 0.39 0.77; In 1.50 1.45 -0.47; In 0.92 -1.81 -0.89; O -1.99 -1.06 1.23; O 2.49 -0.39 -0.73; O -2.47 0.83 -0.35; O -0.45 2.70 -0.62; O -1.34 1.29 2.12; O 1.70 1.71 1.61; O 0.48 -2.81 0.83; O 1.34 1.79 -2.56; O -1.97 -2.04 -1.89; O 0.81 -1.44 -3.00"}, "cell's_gap_eV": {"r²SCAN": 1.44, "HSE06": 2.38, "DD-PBE0": 3.3, "HISS": 3.27, "HSE06, relaxed": 2.4}, "calculated_static_permittivity_in_the_correction": 13.7, "charges": [{"charge": "+2", "starting_structures": "28, of which 5 went to another place or bonding", "film's_change": {"furthest_move": "O by 1.73 Å", "move_over_0.5_Å": "11 O, 1 Si and 2 In", "bonds_broken": "5 In–O", "bonds_made": "7 In–O and 1 Si–O"}, "atoms_within_3.5_Å_xyz": "In 1.63 1.47 -0.55; O 2.26 -0.48 -0.80; O -1.83 -0.99 1.32; O -0.38 2.44 -0.72; In 0.99 -2.22 -1.10; O 1.61 1.51 1.55; O -2.59 0.79 -0.33; Si -2.58 0.47 1.25; O 0.51 -2.86 0.76; O -1.80 1.42 2.29; O -1.70 -2.16 -1.86; O 1.44 1.75 -2.63", "formation_energy_eV": {"r²SCAN": 1.72, "HSE06": 1.88, "DD-PBE0": 2.7, "HISS": 2.94, "HSE06, relaxed": 1.99}, "of_which_the_images'_correction_in_r²SCAN_eV": 0.28}, {"charge": "+1", "starting_structures": "4, of which 1 gave electrons to the conduction band", "trapped_electrons": {"of_the_highest_filled_level": "Si with 3 O has 34% (and gains 0.64 e), In with 6 O has 7% (and gains 0.11 e)", "closest_of_those_metals": "Si–In at 3.35 Å, against 3.31 in the perfect film"}, "film's_change": {"furthest_move": "O by 0.56 Å", "move_over_0.5_Å": "1 O", "bonds_broken": "1 In–O", "bonds_made": "1 In–O"}, "trapped_electrons'_Kohn–Sham_level_eV": {"r²SCAN": -0.41, "HSE06": -0.87, "DD-PBE0": -1.71, "HISS": -1.46, "HSE06, relaxed": -1.1}, "formation_energy_eV": {"r²SCAN": 4.76, "HSE06": 4.87, "DD-PBE0": 5.33, "HISS": 5.71, "HSE06, relaxed": 4.9}, "of_which_the_images'_correction_in_r²SCAN_eV": 0.11}, {"charge": "0", "starting_structures": "28, of which 6 gave electrons to the conduction band", "trapped_electrons": {"of_the_highest_filled_level": "Si with 3 O has 22% (and gains 0.85 e), In with 4 O has 19% (and gains 0.54 e)", "closest_of_those_metals": "Si–In at 2.63 Å, against 3.31 in the perfect film"}, "film's_change": {"furthest_move": "In by 0.67 Å", "move_over_0.5_Å": "1 In and 1 O", "bonds_broken": "1 In–O", "bonds_made": "1 In–O"}, "atoms_within_3.5_Å_xyz": "In 0.99 1.04 -0.34; Si -1.30 0.49 0.83; O -1.77 -1.04 1.23; O 2.34 -0.57 -0.69; O -2.37 0.80 -0.36; In 1.07 -2.24 -1.04; O 1.69 1.69 1.59; O -1.39 1.34 2.21; O -0.55 2.82 -0.60; O 0.46 -2.84 0.82; O 1.27 1.73 -2.43; O -1.95 -2.04 -1.90; O 0.83 -1.45 -3.07", "trapped_electrons'_Kohn–Sham_level_eV": {"r²SCAN": -0.73, "HSE06": -1.34, "DD-PBE0": -2.19, "HISS": -1.93, "HSE06, relaxed": -1.46}, "formation_energy_eV": {"r²SCAN": 4.67, "HSE06": 4.48, "DD-PBE0": 4.54, "HISS": 4.97, "HSE06, relaxed": 4.45}}], "level_(+2/0)_from_the_conduction_edge_eV": {"r²SCAN": 1.48, "HSE06": 1.3, "DD-PBE0": 0.92, "HISS": 1.02, "HSE06, relaxed": 1.23}, "stable_charge_at_the_conduction_edge,_before_any_hop": {"r²SCAN": "+2", "HSE06": "+2", "DD-PBE0": "+2", "HISS": "+2", "HSE06, relaxed": "+2"}, "those_methods_agree_on_it": true, "levels_with_every_charge_at_the_chosen_site_eV": {"(+2/+1)": {"r²SCAN": 3.04, "HSE06": 2.99, "DD-PBE0": 2.63, "HISS": 2.77, "HSE06, relaxed": 2.92}, "(+1/0)": {"r²SCAN": -0.09, "HSE06": -0.39, "DD-PBE0": -0.79, "HISS": -0.74, "HSE06, relaxed": -0.45}}, "correlation_energy_U_there,_the_second_electron's_level_less_the_first's_eV": {"r²SCAN": -3.13, "HSE06": -3.38, "DD-PBE0": -3.42, "HISS": -3.51, "HSE06, relaxed": -3.36}, "notes": ["At charge +2, the film doesn't go back once the defect is undone, but in r²SCAN stays 0.34 eV over where it began.", "At charge +1, in r²SCAN, the highest filled level lies over the conduction edge or within 0.6 eV of it, so in a larger cell the band may take its electrons."], "note_on_the_runs": "A run of rough relaxations has up to four, with the time of all and the steps of the longest.", "run_times": ["rough r²SCAN relaxations of a search, in our DFT code, 29 runs (154 to 155 atoms): 75 to 1,167 s each on 4 vCPUs (AMD EPYC, Intel Xeon).", "relaxations with a learned potential, and not DFT, 2 runs (154 atoms): 6 to 8 s each on one shared H100.", "r²SCAN relaxation and single point, in our DFT code, 6 runs (154 to 155 atoms): 164 to 346 s each on 8 vCPUs (AMD EPYC, Intel Xeon).", "single points in HSE06, DD-PBE0, HISS, with the search for lower states, in our DFT code, 2 runs (154 atoms): 1,483 to 1,607 s each on 16 vCPUs (AMD EPYC, Intel Xeon).", "HSE06 relaxation and single point, in our DFT code, 2 runs (154 atoms): 724 to 1,091 s each on 16 vCPUs (AMD EPYC, Intel Xeon).", "single points in HSE06, DD-PBE0, HISS, with the search for lower states, in our DFT code, 2 runs (154 to 155 atoms): 58 to 118 s each on one H100.", "HSE06 relaxation and single point, in our DFT code, 2 runs (154 to 155 atoms): 38 to 47 s each on one H100.", "the molecule O₂ in each method, in our DFT code (2 atoms): 195 s on 8 vCPUs (AMD EPYC).", "r²SCAN force constants by finite differences, in our DFT code (155 atoms): 173 s on 8 vCPUs (AMD EPYC).", "single points in r²SCAN, HSE06, DD-PBE0, HISS, with the search for lower states, in our DFT code (155 atoms): 157 s on one H100.", "single points in HSE06, with the search for lower states, in our DFT code (155 atoms): 50 s on one H100."]}